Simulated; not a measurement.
{"formula": "CaNb2O6", "space_group": "P-31m", "property": "band gap under pressure", "method": {"name": "r²SCAN, from cells of slightly less and more volume with the shape and atoms relaxed, at 0 K", "program": "dft", "known_error": "In our tests of r²SCAN on nine mostly stiff crystals without moments, the gap's dE/d ln V was on average 1.0 eV from the measured one and its dE/dP 7 meV per GPa, though a soft crystal's error per GPa can be many times that."}, "notes": ["The remaining notes are on the crystal's structure and ground state.", "In a wide-gap oxide of Ti, V, Nb, Ta, Mo or W, the gap in r²SCAN is typically 0 to 15% below the measured edge of absorption, by our tests."], "caution": "Some of these results are doubtful; see the notes after them.", "values": {"gap_slope_with_pressure_meV_per_GPa": null, "gap_slope_with_log_volume_eV": null, "least_direct_gap_slope_with_log_volume_eV": -0.63, "hydrostatic_bulk_modulus_GPa": 96.3}, "structure": {"cell": {"a": 5.276, "c": 4.953}, "sites": [["Ca", "1a", 0, 0, 0], ["Nb", "2d", "1/3", "2/3", 0.5], ["O", "6k", 0.3695, 0, 0.2829]], "relaxed_in": "r²SCAN", "starting_structure": "a calculated one from the Open Quantum Materials Database"}, "ground_state": {"method": "r²SCAN", "program": "dft", "energy_above_hull_meV_per_atom": 47, "band_gap_eV": 4.09, "magnetic_order": "none"}, "notes_on_the_results": {"notes": ["With 2% less and more volume (steps of 0.02 in ln V), and the shape and atoms relaxed, the pressure changes by +2.02 and −1.83 GPa, which is a bulk modulus of 96.3 GPa. Each 1% of volume changes a by 0.13% and c by 0.74%.", "The r²SCAN gap changes by +11 meV when squeezed and by −21 meV when stretched. Those make no single slope, as the bottom of the conduction bands moves to another k-point when stretched. The squeezed side alone gives a dE/d ln V of −0.55 eV and the stretched side −1.06, and neither counts as a result.", "The least direct gap changes by +12 meV when squeezed and by −13 meV when stretched, so its dE/d ln V is −0.63 eV and its dE/dP is 6.6 meV per GPa.", "A slope of under 1 eV in the volume is within the method's error, so even its sign is unsure.", "The remaining notes are on the crystal's structure and ground state.", "The crystal lies 47 meV per atom above another structure of this formula, a measured one (COD 9000191) in space group Pbcn."]}, "run_times": {"this_property": ["r²SCAN relaxation in a fixed cell, 5 runs (9 atoms, 392 k-points): from 3 s (1 step) to 11 s (3 steps) on 16 vCPUs (AMD EPYC), summing to 29 s.", "r²SCAN single point with band energies, 3 runs (9 atoms, 96 k-points, bands at 39 k-points): 8 to 9 s each on 4 vCPUs (AMD EPYC), summing to 25 s.", "Together these used 9.4 vCPU-minutes."]}}